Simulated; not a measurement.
{"formula": "YPO4", "space_group": "I4_1/amd", "property": "relaxed structure and ground state", "method": {"name": "PBE", "program": "dft", "in_general": "The crystal is relaxed with density functional theory in a plane-wave PAW code, using PBE, a GGA functional, with spin. DFT starts from a learned potential's guess (PET-MAD or PET-OMat) where that lies near the starting structure, and from the starting structure too where the guess goes far. A few collinear magnetic orders are tried wherever a moment survives, and the relaxation keeps the starting symmetry unless such an order lowers it. All this is at 0 K, for perfectly ordered crystals, without zero-point energy, spin–orbit coupling, a Hubbard U or long-range dispersion forces."}, "structure": {"origin_choice": 2, "cell": {"a": 6.976, "c": 6.055}, "sites": [["Y", "4a", 0, 0.75, 0.125], ["P", "4b", 0, 0.25, 0.375], ["O", "16h", 0, 0.0758, 0.2143]], "relaxed_in": "PBE", "starting_structure": "a measured one from the Crystallography Open Database", "before_relaxation": {"space_group": "I4_1/amd", "origin_choice": 2, "cell": {"a": 6.882, "c": 6.018}, "sites": [["Y", "4a", 0, 0.75, 0.125], ["P", "4b", 0, 0.25, 0.375], ["O", "16h", 0, 0.0749, 0.2147]]}}, "values": {"volume_Å3_per_atom": 12.28, "density_g_per_cm3": 4.14, "formation_energy_eV_per_atom": -3.018, "band_gap_eV": 5.89, "least_direct_gap_eV": 5.94, "magnetic_order": "none"}, "measured": ["Measured at an unlisted temperature: a = 6.882 Å and c = 6.018 Å (Milligan et al., Inorganica Chimica Acta 60, 39, 1982; COD 1530427). The relaxed volume is 3.4% larger. In the measured cell, the relaxed fractional coordinates put every atom within 0.01 Å of its measured place."], "notes_on_the_results": {"notes": ["Relaxed YPO₄: space group I4_1/amd, 12 atoms in the primitive cell, 12.28 Å³ per atom, 4.14 g/cm³", "Neighbours: Y has 8 O (4 at 2.34 and 4 at 2.39 Å) [distorted YO₈ triangular dodecahedron]. P has 4 O at 1.56 Å. O has 1 P at 1.56 Å and 2 Y at 2.34 and 2.39 Å. The shortest Y–Y distance is 3.80 Å.", "Formation energy: −3.018 eV per atom, from hcp Y (space group P6_3/mmc), black P (space group Cmce; measured enthalpies usually start from red P or else from white P, which lies higher) and O₂ molecules.", "Magnetism: no moments survive from a start with parallel spins.", "Band gap (PBE): 5.89 eV, indirect, from Γ to a point near k = (0.36, 0.36, 0). The least direct gap is 5.94 eV, at Γ. Here k is in the reciprocal axes of the conventional cell."]}, "run_times": {"this_calculation": ["PBE single point, 2 runs (12 atoms): 5 s (4×4×4 k-mesh, spin-polarised) and 5 s (256 k-points) on 4 vCPUs (AMD EPYC).", "PBE relaxation (12 atoms, 4×4×4 k-mesh, 6 steps): 7 s on 4 vCPUs (AMD EPYC).", "PBE single point with band energies, 3 runs (12 atoms, 4×4×4 k-mesh): from 4 s (bands at 10 k-points) to 7 s (bands at 61 k-points) on 4 vCPUs (AMD EPYC), summing to 16 s.", "Together these used 2.2 vCPU-minutes."]}}